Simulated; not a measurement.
{"formula": "Tm6WO12", "space_group": "R-3", "property": "relaxed structure and formation energy", "method": {"name": "r²SCAN", "program": "our DFT code", "known_error": "On compounds of trivalent lanthanides with 4f in the core in our tests, it missed measured volumes by 1.5% and five formation enthalpies by 0.1 eV per atom on average. Its competing phases and elements may have used any of our builds. Put on one zero, their energies agreed within 0.13 meV per atom in nine of ten, but about one magnetic run in fifty ended in another state."}, "notes": ["A learned potential took the relaxation's first steps, and DFT finished it. No distortion of lower symmetry was looked for, except any that an order of spins or orbitals brings, so the crystal may be unstable against one.", "The values with spin–orbit coupling rest on a further run, with no atom moved. All the others leave it out. In our tests on six compounds, our DFT code and VASP differed by 0.01 eV per atom on average in the coupling's effect on the formation energy.", "The hull is built from a list of measured and predicted phases of these elements, in the same method. Most of those were relaxed by a learned potential and then loosely by DFT, which in a few left the potential's cell as it was.", "A label such as O1 counts that element's sites, in the structure's order.", "The formation energy is relative to hcp Tm (taken without spin, though weak 5d moments would lower that metal by about 25 meV per atom in r²SCAN with 4f frozen), bcc W and O₂ molecules.", "Our list of phases has no other structure of this formula, so none was compared.", "The relaxed crystal is itself among the listed phases, one from the Materials Project.", "Tm is calculated as trivalent, with its 4f electrons held in the core, so their moment and levels are left out. Its PAW file is pslibrary's, regenerated with an added f projector that was set by agreement with VASP.", "Holding 4f in the core leaves false steps in formation energy from one lanthanide to the next. In our tests against measurement, and relative to La₂O₃, the sesquioxides in plain r²SCAN are bound too weakly by 0.4 eV for each Pr, 0.25 for Nd and 0.1 for Sm, and too strongly by up to 0.1 for Tb to Er and 0.2 for Tm. Gd's and Lu's, with 4f in the valence, are 0.15 and 0.2 too weak on that scale. The steps are smaller in alloys. The energy above the hull mostly cancels these steps. A frozen 4f shell overstates the lanthanides' contraction. In our r²SCAN tests against measured cells, insulators' volumes were typically 2% too large with Pr or Nd and 1 to 2% too small with Dy to Tm, against 0.5% too large with Y, La or Lu. Tm's empty 4f level may really lie below the conduction band, and narrow the gap.", "The gap in r²SCAN is usually too narrow, unless a real 4f level lies inside it.", "With spin–orbit coupling a gap in r²SCAN is usually too narrow, so it needn't be nearer the real one than the gap without.", "Its values with spin–orbit coupling are our DFT code's without it, plus the changes that VASP finds in r²SCAN, since our DFT code can't add it with our PAW files that hold 4f electrons in the core."], "values": {"formation_energy_eV_per_atom": -3.731, "energy_above_hull_meV_per_atom": 0, "band_gap_eV": 3.4, "gap_is_direct": false, "least_direct_gap_eV": 3.47, "density_g_per_cm3": 9.48, "volume_Å3_per_atom": 12.8, "magnetic_order_without_4f_moments": "none", "formation_energy_with_spin_orbit_eV_per_atom": -3.714, "band_gap_with_spin_orbit_eV": 3.3, "least_direct_gap_with_spin_orbit_eV": 3.35, "dimensions_of_bonding": 3, "is_polar": false, "nearest_neighbours_Å": {"W–O": 1.93, "Tm–O": 2.15}, "neighbours": {"Tm": "7 O (6 at 2.15 to 2.35 and 1 at 2.67 Å)", "W": "6 O at 1.93 Å [WO₆ octahedron, angles 86 to 94°]", "O1": "4 Tm at 2.15 to 2.24 Å", "O2": "1 W at 1.93 Å and 3 Tm (1 at 2.32, 1 at 2.35 and 1 at 2.67 Å)"}, "shortest_distances_of_other_pairs_Å": {"Tm–Tm": 3.45, "Tm–W": 3.54}, "lowest_mixture_of_other_formulas": [{"formula": "Tm2O3", "space_group": "Ia-3", "share_of_atoms": 0.526, "formation_energy_eV_per_atom": -4.015, "structure_is_from": "the Materials Project"}, {"formula": "Tm2WO6", "space_group": "P2/c", "share_of_atoms": 0.474, "formation_energy_eV_per_atom": -3.388, "structure_is_from": "the Materials Project"}], "energy_above_that_mixture_meV_per_atom": -13}, "structure": {"cell": {"a": 9.602, "c": 9.141}, "sites": [["Tm", "18f", 0.0402, 0.2539, 0.6424], ["W", "3a", 0, 0, 0], ["O", "18f", 0.031, 0.2218, 0.399], ["O", "18f", 0.0354, 0.1844, 0.8859]], "relaxed_in": "r²SCAN", "before_relaxation": {"source": "a calculated one from the Alexandria database", "space_group": "R-3", "cell": {"a": 9.712, "c": 9.234}, "sites": [["Tm", "18f", 0.0389, 0.2527, 0.642], ["W", "3a", 0, 0, 0], ["O", "18f", 0.0303, 0.2213, 0.3987], ["O", "18f", 0.0333, 0.1847, 0.8852]]}}, "notes_on_the_results": {"notes": ["Through its 7 O, Tm shares edges with 8 Tm and 1 W, and corners with 2 Tm and 1 W. Through its 6 O, W shares edges with 6 Tm, and corners with 6 Tm.", "No moments survive from a start with parallel spins.", "The band gap is indirect, from a point near k = (0.47, −0.4, 0.17) to a point near k = (0.02, 0.92, 0.03). The least direct gap lies at a point near k = (0.55, 0.33, 0.07). Here k is in the reciprocal axes of the conventional cell.", "In VASP's r²SCAN, the gap with spin–orbit coupling is 3.30 eV, against 3.41 eV without it. Its band edges weren't searched for again with spin–orbit coupling, so its gap with that may be too wide."]}, "run_times": {"relaxation_and_ground_state": ["The learned potential PET-OMat, first guess at the structure, which DFT may not use (19 atoms): 9 s on 4 vCPUs (Intel Xeon).", "Our DFT code, r²SCAN single point, 2 runs (19 atoms): 29 s (160 k-points) and 40 s (54 k-points, spin-polarised) on 4 vCPUs (Intel Xeon).", "Our DFT code, r²SCAN relaxation (19 atoms, 54 k-points, 7 steps): 7 s on 16 vCPUs (AMD EPYC).", "Our DFT code, r²SCAN single point with band energies, 2 runs (19 atoms, 54 k-points): 10 s (bands at 52 k-points) and 11 s (bands at 63 k-points) on 16 vCPUs (Intel Xeon).", "Our DFT code, r²SCAN single point with band energies (19 atoms, 54 k-points, bands at 15 k-points): 23 s on 4 vCPUs (Intel Xeon)."]}}